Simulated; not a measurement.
{"formula": "La12Ni5Sn", "space_group": "Immm", "property": "orbital make-up of the electronic states", "method": {"name": "r²SCAN, with Löwdin's projections of the states", "program": "our DFT code", "known_error": "In our tests on 61 crystals, our DFT code and VASP agreed within 0.05 eV on a centre and 1 point on a share nine times in ten, but another choice of orbitals often changes a share by 10 to 60% of itself, and typically moves a centre by 0.1 eV, or by 0.3 for an early metal's d and 0.7 for a metal's p."}, "notes": ["Our DFT code projects the states on free atoms' orbitals, made orthogonal by Löwdin's method, and our own script averages over energy, so counts and shares are approximate.", "A shell's centre is the mean energy of the middle 80% of its filled states, over all its element's atoms, and its marks are the means around their 10% and 90% points. Its count includes its share of the bonds, so a formally empty shell has one too.", "Energies are from the Fermi level, and states are counted down to −12 eV, or −17 for La 5d, Sn 5s and Sn 5p. A shell may have gaps between its marks, so its centre is a mean and needn't be a level. Weight in a distant band can pull a mark far out, and the centre too.", "Densities of states are of both spins, and are converged to about 5%, except beside narrow peaks and in dips. Those at the Fermi level are averaged over about 0.1 eV, so beside a steep edge they take in its tail.", "The rest of the states lies in shells that aren't named, such as most elements' outer s, or in no orbital, as between the atoms. Most metals' empty p shells aren't projected on, so their neighbours' counts and shares take in part of that weight.", "The d shell of La is wide enough to take in part of the neighbours' states, so its weight in the filled states and at the Fermi level can be too high.", "The f shell of La is empty in the free atom, so its count is mixed in from other states, and its weight in the filled states and at the Fermi level depends much on the projection.", "These states are calculated without spin–orbit coupling, which would split Sn 5p."], "values": {"filled_shells": {"La 5d": {"electrons_per_atom": 2.3, "centre_eV": -1.53, "lower_mark_eV": -3.1, "upper_mark_eV": -0.3}, "La 4f": {"electrons_per_atom": 0.2, "centre_eV": -1.4, "lower_mark_eV": -2.7, "upper_mark_eV": -0.2}, "Ni 3d": {"electrons_per_atom": 8.8, "centre_eV": -2.16, "lower_mark_eV": -2.7, "upper_mark_eV": -1.5}, "Sn 5s": {"electrons_per_atom": 1.4, "centre_eV": -7.16, "lower_mark_eV": -7.2, "upper_mark_eV": -6.1}, "Sn 5p": {"electrons_per_atom": 3.0, "centre_eV": -1.81, "lower_mark_eV": -2.7, "upper_mark_eV": -0.8}}, "states_at_the_fermi_level_per_eV_per_atom": 0.89, "mean_states_per_eV_per_atom_in_ranges_from_the_fermi_level": {"−1.5 to 0 eV": 0.91, "−0.3 to 0 eV": 0.84, "0 to 0.3 eV": 0.94, "0 to 1.5 eV": 1.37}, "shares_at_the_fermi_level_percent": {"La 5d": 68, "Ni 3d": 7, "La 4f": 7, "Sn 5p": 2, "the rest": 15}, "states_at_the_fermi_level_per_eV_per_atom_of_its_element": {"La 5d": 0.91, "La 4f": 0.098, "Ni 3d": 0.24, "Sn 5s": 0.037, "Sn 5p": 0.31}}, "structure": {"cell": {"a": 9.737, "b": 10.085, "c": 10.626}, "sites": [["La", "8l", 0, 0.1847, 0.1957], ["La", "8m", 0.3135, 0, 0.3272], ["La", "8n", 0.3102, 0.1793, 0], ["Ni", "2a", 0, 0, 0], ["Ni", "4g", 0, 0.3667, 0], ["Ni", "4j", 0.5, 0, 0.1253], ["Sn", "2c", 0.5, 0.5, 0]], "relaxed_in": "r²SCAN", "starting_structure": "a calculated one from the Alexandria database"}, "ground_state": {"method": "r²SCAN", "program": "our DFT code", "energy_above_hull_meV_per_atom": 0, "magnetic_order": "none"}, "notes_on_the_results": {"notes": ["Within 1.5 eV of the Fermi level the density of states, per eV and atom and averaged over about 0.1 eV, is highest (2.03) at the upper end of that range. Within 1.5 eV of the Fermi level it is lowest (0.74) at −0.35 eV."]}, "run_times": {"this_property": ["Our DFT code, r²SCAN single point with density of states (18 atoms, 5×5×5 k-mesh, 10×10×10 k-mesh for the density of states): 91 s on 16 vCPUs (AMD EPYC)."]}}